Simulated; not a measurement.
{"formula": "InSn3", "space_group": "P2_1/m", "property": "electric field gradients and quadrupole couplings", "method": {"name": "r²SCAN", "program": "dft", "known_error": "In our tests on 74 crystals, 83 quadrupole couplings of various elements lay typically 10% from the measured ones, and within 25% four times in five, though small ones can be far off."}, "notes": ["The gradients are for atoms at rest. Vzz is the tensor's principal value of largest size. A coupling is the size of eQVzz/h, for the isotope's tabulated quadrupole moment Q (Stone, IAEA, INDC(NDS)-0833, 2021). A site's number counts its element's sites in the structure's order.", "Spin–orbit coupling is left out, which can move the gradients at and beside In and Sn. In our tests it moved some heavy elements' by next to nothing, and Bi's in Bi₂Se₃ by over half.", "The remaining notes are on the crystal's structure and ground state.", "r²SCAN puts grey tin, the reference for Sn, about 0.1 eV per atom too far below white tin, the metal (against the real difference in Mehl et al., arXiv:2010.07168). So a metal's formation energy can be about 0.1 eV too high for each Sn atom, as our fit to measured intermetallics also finds, with a wide scatter. That changes its energy above the hull only where elemental Sn is a competing phase."], "caution": "Some of these results are doubtful; see the notes after them.", "values": {"sites": {"In": {"Vzz_1e21_V_per_m2": -2.61, "asymmetry": 0.05, "Vzz_axis": "towards a neighbouring Sn", "isotope": "115In", "quadrupole_coupling_size_MHz": 48.8, "highest_NQR_line_MHz": 8.13}, "Sn1": {"Vzz_1e21_V_per_m2": -8.51, "asymmetry": 0.8}, "Sn2": {"Vzz_1e21_V_per_m2": -4.7, "asymmetry": 0.91}, "Sn3": {"Vzz_1e21_V_per_m2": -8.13, "asymmetry": 0.64}}}, "structure": {"cell": {"a": 6.684, "b": 3.45, "c": 9.899, "beta": 92.92}, "sites": [["In", "2e", 0.0333, 0.25, 0.3093], ["Sn", "2e", 0.3287, 0.25, 0.5556], ["Sn", "2e", 0.5615, 0.25, 0.1845], ["Sn", "2e", 0.8145, 0.25, 0.9375]], "relaxed_in": "r²SCAN", "starting_structure": "a calculated one from the Alexandria database"}, "ground_state": {"method": "r²SCAN", "program": "dft", "energy_above_hull_meV_per_atom": 156, "magnetic_order": "none"}, "notes_on_the_results": {"notes": ["At In, a coarser mesh of k-points changes the gradient by 7%.", "By Löwdin's projections, In's p orbital along the axis of Vzz holds 0.56 electrons, and the two across it 0.54 each on average. These counts move charge from anions to cations, so they compare only between sites with like neighbours, and to about 0.03 electron. In our tests an imbalance of under 0.2 electron followed the gradient poorly.", "At Sn1, Sn2 and Sn3, a coarser mesh of k-points may change the gradient by up to a quarter, or by 0.04 × 10²¹ V/m² where it is small.", "Where the asymmetry is near 1, Vzz's sign and axis say little.", "The remaining notes are on the crystal's structure and ground state.", "The crystal's relaxation moved far from the starting structure."]}, "run_times": {"this_property": ["r²SCAN single point with electric field gradients, 2 runs (8 atoms): 16 s (1,728 k-points) and 18 s (840 k-points) on 16 vCPUs.", "r²SCAN single point (8 atoms, 384 k-points): 8 s on 16 vCPUs (AMD EPYC).", "Together these used 11 vCPU-minutes."]}}